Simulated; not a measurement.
{"formula": "K2CoI4", "space_group": "P2_1/m", "property": "electric field gradients and quadrupole couplings", "method": {"name": "r²SCAN+U+rVV10 (U = 2.3 eV on Co)", "program": "dft", "known_error": "In our tests on 74 crystals, none a known magnet or with a U, 83 quadrupole couplings lay typically 10% from the measured ones, but small ones can be far off, and in four salts with nearly degenerate d orbitals Fe's Mössbauer splittings were mostly 1.6 to 3 times too large."}, "notes": ["The gradients are for atoms at rest. Vzz is the tensor's principal value of largest size. A coupling is the size of eQVzz/h, for the isotope's tabulated quadrupole moment Q (Stone, IAEA, INDC(NDS)-0833, 2021). A site's number counts its element's sites in the structure's order.", "Spin–orbit coupling is left out, which can move the gradients at and beside I. In our tests it moved some heavy elements' by next to nothing, and Bi's in Bi₂Se₃ by over half.", "The gradients are those of the magnetic state, whose order, uneven filling of the orbitals or slight distortion can give a site a gradient or an asymmetry that the structure's symmetry forbids. Where it makes a site's atoms differ, the largest is given. An NQR line leaves out the hyperfine field of that order, which would split it.", "The remaining notes are on the crystal's structure and ground state.", "In our tests on five chlorides and bromides, the gap in r²SCAN with a U was up to 1.5 eV too narrow.", "With spin–orbit coupling a gap in r²SCAN+U+rVV10 is usually too narrow, so it needn't be nearer the real one than the gap without.", "r²SCAN+U+rVV10 can choose the wrong magnetic order, or give one to a crystal that really has none."], "caution": "Some of these results are doubtful; see the notes after them.", "values": {"sites": {"K1": {"Vzz_1e21_V_per_m2": 0.72, "asymmetry": 0.94, "isotope": "39K", "quadrupole_coupling_size_MHz": 1.04, "highest_NQR_line_MHz": 0.595}, "K2": {"Vzz_1e21_V_per_m2": -0.49, "asymmetry": 0.33, "isotope": "39K", "quadrupole_coupling_size_MHz": 0.711, "highest_NQR_line_MHz": 0.362}, "Co": {"Vzz_1e21_V_per_m2": 1.08, "asymmetry": 0.3, "isotope": "59Co", "quadrupole_coupling_size_MHz": 11.0, "highest_NQR_line_MHz": 2.33}, "I1": {"Vzz_1e21_V_per_m2": 27.8, "asymmetry": 0.1, "Vzz_axis": "towards a neighbouring Co", "isotope": "127I", "quadrupole_coupling_size_MHz": 463, "highest_NQR_line_MHz": 139}, "I2": {"Vzz_1e21_V_per_m2": 28.2, "asymmetry": 0.06, "Vzz_axis": "towards a neighbouring Co", "isotope": "127I", "quadrupole_coupling_size_MHz": 470, "highest_NQR_line_MHz": 141}, "I3": {"Vzz_1e21_V_per_m2": 21.6, "asymmetry": 0.01, "Vzz_axis": "towards a neighbouring Co", "isotope": "127I", "quadrupole_coupling_size_MHz": 360, "highest_NQR_line_MHz": 108}}}, "structure": {"cell": {"a": 7.754, "b": 7.987, "c": 9.463, "beta": 108.01}, "sites": [["K", "2e", 0.2246, 0.25, 0.0544], ["K", "2e", 0.2591, 0.25, 0.5669], ["Co", "2e", 0.7804, 0.25, 0.1994], ["I", "2e", 0.5863, 0.25, 0.3808], ["I", "2e", 0.5963, 0.25, 0.9171], ["I", "4f", -0.0031, 0.0036, 0.7413]], "relaxed_in": "r²SCAN+U+rVV10 (U = 2.3 eV on Co)", "starting_structure": "a calculated one from the Materials Project"}, "ground_state": {"method": "r²SCAN+U+rVV10", "program": "dft", "energy_above_hull_meV_per_atom": 0, "magnetic_order": "antiferromagnetic"}, "notes_on_the_results": {"notes": ["By Löwdin's projections, I1's p orbital along the axis of Vzz holds 1.75 electrons, and the two across it 1.94 each on average; I2's p orbital along the axis of Vzz holds 1.75 electrons, and the two across it 1.94 each on average; I3's p orbital along the axis of Vzz holds 1.76 electrons, and the two across it 1.92 each on average. These counts move charge from anions to cations, so they compare only between sites with like neighbours, and to about 0.03 electron. In our tests an imbalance of under 0.2 electron followed the gradient poorly.", "Where the asymmetry is near 1, Vzz's sign and axis say little.", "The remaining notes are on the crystal's structure and ground state.", "The electrons with a U may settle in several states, and this is the lowest that a search found in this cell.", "The ground state's band edges weren't searched for again with spin–orbit coupling, so its gap with that may be too wide."]}, "run_times": {"this_property": ["r²SCAN+U+rVV10 single point with electric field gradients (28 atoms, 36 k-points, spin-polarised): 3.6 min on 16 vCPUs (Intel Xeon).", "r²SCAN+U+rVV10 single point (28 atoms, 36 k-points, spin-polarised): 3.7 min on 16 vCPUs (Intel Xeon).", "Together these used 1.9 vCPU-hours."]}}